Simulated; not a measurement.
{"series": "A free film of polar orthorhombic (Pca2₁) HfO2 with (101) faces, 8 layers of cations thick, at its crystal's own lattice, with n × (OH⁻ added on the polarisation's positive face and H⁺ added on its negative one) in the cell", "what_changes": "the number n", "about": "These values are gathered from the members' own records, and the series may have further members that aren't given here. A pair of members is compared in the methods that have both. The methods disagree on it if two put it in opposite orders, each by more than any stated margin, and it's otherwise too close to tell if one is within that margin. Signs are counted likewise. A percentage is null where the mean size is within the margin. Agreement between methods doesn't show that they're right.", "quantities": [{"quantity": "the film's energy over the compound's usual crystal, against free H2O at 0 K, in meV per cation", "methods_and_checks": ["Single points, in VASP unless another code is named, on r²SCAN+rVV10 structures that the learned potential PET-MAD searched, at 0 K with static nuclei. One-shot HSE06 is HSE06's energy and levels on r²SCAN+rVV10's orbitals, without self-consistency. It hasn't been checked against measurements. A search with twice the effort, from another seed, found a lower form, by over 0.02 J/m², in 3 of 34 films with an ending or moved ions that keep their phase. The largest gain was 0.09 J/m², or 8% of their mean surface energy. The records give the forms so found, but a film with no such start may have missed as much."], "members": [{"member": "n = 1", "note": "The bare film that its change counts from is only metastable, 0.27 J/m² over one that has left the phase, in r²SCAN+rVV10.", "r²SCAN+rVV10": 485.4, "r²SCAN": 440.9, "PBEsol": 414.6, "LDA": 449.2, "one-shot HSE06": 427.3, "HSE06": 426.7}, {"member": "n = 2", "note": "It has left its phase, as it was cut. The bare film that its change counts from is only metastable, 0.27 J/m² over one that has left the phase, in r²SCAN+rVV10.", "r²SCAN+rVV10": 401.7, "r²SCAN": 374.7, "PBEsol": 348.0, "LDA": 352.2, "one-shot HSE06": 385.1, "HSE06": 385.0}], "agreement": {"margin": 3.0, "all methods": {"on_each_member's_sign": {"agree": 2, "disagree": 0}, "on_each_pair's_order": {"agree": 1, "disagree": 0}}, "r²SCAN against r²SCAN+rVV10": {"on_each_member's_sign": {"agree": 2, "disagree": 0}, "on_each_pair's_order": {"agree": 1, "disagree": 0}, "mean_difference": -35.8, "mean_absolute_difference_as_percent_of_the_mean_size": 8.1, "mean_absolute_difference_in_changes_between_members_as_percent_of_their_mean_size": 20.9}, "PBEsol against r²SCAN+rVV10": {"on_each_member's_sign": {"agree": 2, "disagree": 0}, "on_each_pair's_order": {"agree": 1, "disagree": 0}, "mean_difference": -62.2, "mean_absolute_difference_as_percent_of_the_mean_size": 14.0, "mean_absolute_difference_in_changes_between_members_as_percent_of_their_mean_size": 20.4}, "LDA against r²SCAN+rVV10": {"on_each_member's_sign": {"agree": 2, "disagree": 0}, "on_each_pair's_order": {"agree": 1, "disagree": 0}, "mean_difference": -42.8, "mean_absolute_difference_as_percent_of_the_mean_size": 9.7, "mean_absolute_difference_in_changes_between_members_as_percent_of_their_mean_size": 15.9}, "one-shot HSE06 against r²SCAN+rVV10": {"on_each_member's_sign": {"agree": 2, "disagree": 0}, "on_each_pair's_order": {"agree": 1, "disagree": 0}, "mean_difference": -37.3, "mean_absolute_difference_as_percent_of_the_mean_size": 8.4, "mean_absolute_difference_in_changes_between_members_as_percent_of_their_mean_size": 49.6}, "HSE06 against r²SCAN+rVV10": {"on_each_member's_sign": {"agree": 2, "disagree": 0}, "on_each_pair's_order": {"agree": 1, "disagree": 0}, "mean_difference": -37.7, "mean_absolute_difference_as_percent_of_the_mean_size": 8.5, "mean_absolute_difference_in_changes_between_members_as_percent_of_their_mean_size": 50.2}}}, {"quantity": "the film's gap, in eV", "methods_and_checks": ["Single points, in VASP unless another code is named, on r²SCAN+rVV10 structures that the learned potential PET-MAD searched, at 0 K with static nuclei. One-shot HSE06 is HSE06's energy and levels on r²SCAN+rVV10's orbitals, without self-consistency. The crystals' ionisation energies in HSE06, one-shot or self-consistent, against 9 from photoemission on oxides and GaN: 7% off on average (our mark is 10%), and 3 are too large in size; the changes between them are 71% off (mark 50%), and 24 of 27 go the right way. This missed our marks. A search with twice the effort, from another seed, found a lower form, by over 0.02 J/m², in 3 of 34 films with an ending or moved ions that keep their phase. The largest gain was 0.09 J/m², or 8% of their mean surface energy. The records give the forms so found, but a film with no such start may have missed as much. With hydrogen on the faces, the levels depend on which of several nearly tied arrangements is lowest. In 33 of our first 94 watered films with several forms, those within 0.1 eV of each other differed by over 0.5 eV in the vacuum's step, and by up to 1.9 eV, or 30% of an ionisation energy. One-shot gaps are wider than self-consistent ones by 10% in TiO2, 32% in CeO2, and within 5% of them in our other compounds that had both."], "members": [{"member": "n = 1", "note": "The bare film that its change counts from is only metastable, 0.27 J/m² over one that has left the phase, in r²SCAN+rVV10.", "r²SCAN+rVV10": 4.43, "one-shot HSE06": 5.44, "HSE06": 5.29}, {"member": "n = 2", "note": "It has left its phase, as it was cut. The bare film that its change counts from is only metastable, 0.27 J/m² over one that has left the phase, in r²SCAN+rVV10.", "r²SCAN+rVV10": 3.9, "one-shot HSE06": 4.8, "HSE06": 4.61}], "agreement": {"margin": 0.05, "all methods": {"on_each_member's_sign": {"agree": 2, "disagree": 0}, "on_each_pair's_order": {"agree": 1, "disagree": 0}}, "one-shot HSE06 against r²SCAN+rVV10": {"on_each_member's_sign": {"agree": 2, "disagree": 0}, "on_each_pair's_order": {"agree": 1, "disagree": 0}, "mean_difference": 0.955, "mean_absolute_difference_as_percent_of_the_mean_size": 22.9, "mean_absolute_difference_in_changes_between_members_as_percent_of_their_mean_size": 20.8}, "HSE06 against r²SCAN+rVV10": {"on_each_member's_sign": {"agree": 2, "disagree": 0}, "on_each_pair's_order": {"agree": 1, "disagree": 0}, "mean_difference": 0.785, "mean_absolute_difference_as_percent_of_the_mean_size": 18.8, "mean_absolute_difference_in_changes_between_members_as_percent_of_their_mean_size": 28.3}}}, {"quantity": "the energy of the change from the bare film, against free H2O at 0 K, in eV for each pair of charges", "methods_and_checks": ["Single points, in VASP unless another code is named, on r²SCAN+rVV10 structures that the learned potential PET-MAD searched, at 0 K with static nuclei. One-shot HSE06 is HSE06's energy and levels on r²SCAN+rVV10's orbitals, without self-consistency. It hasn't been checked against measurements. A search with twice the effort, from another seed, found a lower form, by over 0.02 J/m², in 3 of 34 films with an ending or moved ions that keep their phase. The largest gain was 0.09 J/m², or 8% of their mean surface energy. The records give the forms so found, but a film with no such start may have missed as much."], "members": [{"member": "n = 1", "note": "The bare film that its change counts from is only metastable, 0.27 J/m² over one that has left the phase, in r²SCAN+rVV10.", "r²SCAN+rVV10": -3.717, "r²SCAN": -3.466, "PBEsol": -3.276, "LDA": -3.613, "one-shot HSE06": -3.087, "HSE06": -3.07}, {"member": "n = 2", "note": "It has left its phase, as it was cut. The bare film that its change counts from is only metastable, 0.27 J/m² over one that has left the phase, in r²SCAN+rVV10.", "r²SCAN+rVV10": -2.528, "r²SCAN": -2.262, "PBEsol": -2.171, "LDA": -2.583, "one-shot HSE06": -1.881, "HSE06": -1.868}], "agreement": {"margin": 0.03, "all methods": {"on_each_member's_sign": {"agree": 2, "disagree": 0}, "on_each_pair's_order": {"agree": 1, "disagree": 0}}, "r²SCAN against r²SCAN+rVV10": {"on_each_member's_sign": {"agree": 2, "disagree": 0}, "on_each_pair's_order": {"agree": 1, "disagree": 0}, "mean_difference": 0.258, "mean_absolute_difference_as_percent_of_the_mean_size": 8.3, "mean_absolute_difference_in_changes_between_members_as_percent_of_their_mean_size": 1.3}, "PBEsol against r²SCAN+rVV10": {"on_each_member's_sign": {"agree": 2, "disagree": 0}, "on_each_pair's_order": {"agree": 1, "disagree": 0}, "mean_difference": 0.399, "mean_absolute_difference_as_percent_of_the_mean_size": 12.8, "mean_absolute_difference_in_changes_between_members_as_percent_of_their_mean_size": 7.1}, "LDA against r²SCAN+rVV10": {"on_each_member's_sign": {"agree": 2, "disagree": 0}, "on_each_pair's_order": {"agree": 1, "disagree": 0}, "mean_difference": 0.0245, "mean_absolute_difference_as_percent_of_the_mean_size": 2.5, "mean_absolute_difference_in_changes_between_members_as_percent_of_their_mean_size": 13.4}, "one-shot HSE06 against r²SCAN+rVV10": {"on_each_member's_sign": {"agree": 2, "disagree": 0}, "on_each_pair's_order": {"agree": 1, "disagree": 0}, "mean_difference": 0.638, "mean_absolute_difference_as_percent_of_the_mean_size": 20.4, "mean_absolute_difference_in_changes_between_members_as_percent_of_their_mean_size": 1.4}, "HSE06 against r²SCAN+rVV10": {"on_each_member's_sign": {"agree": 2, "disagree": 0}, "on_each_pair's_order": {"agree": 1, "disagree": 0}, "mean_difference": 0.654, "mean_absolute_difference_as_percent_of_the_mean_size": 20.9, "mean_absolute_difference_in_changes_between_members_as_percent_of_their_mean_size": 1.1}}}, {"quantity": "the vacuum's level beside the polarisation's negative face, over that beside its positive one, in eV", "methods_and_checks": ["Single points, in VASP unless another code is named, on r²SCAN+rVV10 structures that the learned potential PET-MAD searched, at 0 K with static nuclei. One-shot HSE06 is HSE06's energy and levels on r²SCAN+rVV10's orbitals, without self-consistency. It hasn't been checked against measurements. A search with twice the effort, from another seed, found a lower form, by over 0.02 J/m², in 3 of 34 films with an ending or moved ions that keep their phase. The largest gain was 0.09 J/m², or 8% of their mean surface energy. The records give the forms so found, but a film with no such start may have missed as much. With hydrogen on the faces, the levels depend on which of several nearly tied arrangements is lowest. In 33 of our first 94 watered films with several forms, those within 0.1 eV of each other differed by over 0.5 eV in the vacuum's step, and by up to 1.9 eV, or 30% of an ionisation energy."], "members": [{"member": "n = 1", "note": "The bare film that its change counts from is only metastable, 0.27 J/m² over one that has left the phase, in r²SCAN+rVV10.", "r²SCAN+rVV10": -0.19, "r²SCAN": -0.2, "PBEsol": -0.17, "LDA": -0.13}, {"member": "n = 2", "note": "It has left its phase, as it was cut. The bare film that its change counts from is only metastable, 0.27 J/m² over one that has left the phase, in r²SCAN+rVV10.", "r²SCAN+rVV10": 0.0, "r²SCAN": 0.0, "PBEsol": 0.0, "LDA": 0.0}], "agreement": {"margin": 0.05, "all methods": {"on_each_member's_sign": {"agree": 1, "disagree": 0, "too_close_to_tell": 1}, "on_each_pair's_order": {"agree": 1, "disagree": 0}}, "r²SCAN against r²SCAN+rVV10": {"on_each_member's_sign": {"agree": 1, "disagree": 0, "too_close_to_tell": 1}, "on_each_pair's_order": {"agree": 1, "disagree": 0}, "mean_difference": -0.005, "mean_absolute_difference_as_percent_of_the_mean_size": 5.3, "mean_absolute_difference_in_changes_between_members_as_percent_of_their_mean_size": 5.3}, "PBEsol against r²SCAN+rVV10": {"on_each_member's_sign": {"agree": 1, "disagree": 0, "too_close_to_tell": 1}, "on_each_pair's_order": {"agree": 1, "disagree": 0}, "mean_difference": 0.01, "mean_absolute_difference_as_percent_of_the_mean_size": 10.5, "mean_absolute_difference_in_changes_between_members_as_percent_of_their_mean_size": 10.5}, "LDA against r²SCAN+rVV10": {"on_each_member's_sign": {"agree": 1, "disagree": 0, "too_close_to_tell": 1}, "on_each_pair's_order": {"agree": 1, "disagree": 0}, "mean_difference": 0.03, "mean_absolute_difference_as_percent_of_the_mean_size": 31.6, "mean_absolute_difference_in_changes_between_members_as_percent_of_their_mean_size": 31.6}}}]}